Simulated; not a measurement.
{"formula": "TiRu5Si4", "space_group": "P4/mmm", "property": "relaxed structure and formation energy", "method": {"name": "r²SCAN", "program": "dft", "known_error": "On alloys and other crystals with few anions or none in our tests, it missed measured formation enthalpies by 0.05 eV per atom and volumes by 1.5% on average. Its competing phases and elements may have used any of our builds. Put on one zero, their energies agreed within 0.13 meV per atom in nine of ten, but about one magnetic run in fifty ended in another state."}, "notes": ["A learned potential took the relaxation's first steps, and DFT finished it. No distortion of lower symmetry was looked for, except any that an order of spins or orbitals brings, so the crystal may be unstable against one.", "The hull is built from a list of measured and predicted phases of these elements, in the same method. Most of those were relaxed by a learned potential and then loosely by DFT, which in a few left the potential's cell as it was.", "In our tests the cohesive energies of 22 transition metals missed by 0.4 eV per atom on average, and a compound carries its elements' errors in proportion.", "The states at the Fermi level are averaged over about 0.1 eV.", "A label such as Ru1 counts that element's sites, in the structure's order.", "The formation energy is relative to ω-Ti (lower in r²SCAN than its usual form), hcp Ru and diamond Si.", "Our list of phases has no other structure of this formula, so none was compared."], "values": {"formation_energy_eV_per_atom": -0.696, "energy_above_hull_meV_per_atom": 87, "cohesive_energy_eV_per_atom": 6.18, "band_gap_eV": 0.0, "states_at_fermi_level_per_eV_per_atom": 0.24, "unenhanced_sommerfeld_coefficient_mJ_per_K2_per_mol_of_atoms": 0.57, "density_g_per_cm3": 8.66, "volume_Å3_per_atom": 12.76, "magnetic_order": "none", "dimensions_of_bonding": 3, "is_polar": false, "nearest_neighbours_Å": {"Ru–Si": 2.51, "Ti–Ru": 2.62}, "neighbours": {"Ti": "8 Ru at 2.62 Å, 4 Ti at 2.94 Å and 2 Si at 2.99 Å", "Ru1": "8 Si at 2.54 Å and 6 Ru (2 at 2.89 and 4 at 2.94 Å)", "Ru2": "4 Si at 2.51 Å, 4 Ti at 2.62 Å and 6 Ru (1 at 2.88, 4 at 2.94 and 1 at 3.17 Å)", "Ru3": "8 Si (4 at 2.53 and 4 at 2.55 Å) and 6 Ru (1 at 2.88, 1 at 2.89 and 4 at 2.94 Å)", "Si1": "8 Ru (4 at 2.51 and 4 at 2.55 Å), 5 Si (1 at 2.92 and 4 at 2.94 Å) and 1 Ti at 2.99 Å", "Si2": "8 Ru (4 at 2.53 and 4 at 2.54 Å) and 6 Si (1 at 2.90, 1 at 2.92 and 4 at 2.94 Å)"}, "lowest_mixture_of_other_formulas": [{"formula": "RuSi", "space_group": "P2_13", "share_of_atoms": 0.6, "formation_energy_eV_per_atom": -0.66, "structure_is_from": "the Materials Project"}, {"formula": "Ru2TiSi", "space_group": "Fm-3m", "share_of_atoms": 0.4, "formation_energy_eV_per_atom": -0.968, "structure_is_from": "the Materials Project"}], "energy_above_that_mixture_meV_per_atom": 87}, "structure": {"cell": {"a": 2.944, "c": 14.718}, "sites": [["Ti", "1a", 0, 0, 0], ["Ru", "1d", 0.5, 0.5, 0.5], ["Ru", "2h", 0.5, 0.5, 0.1078], ["Ru", "2h", 0.5, 0.5, 0.3033], ["Si", "2g", 0, 0, 0.2031], ["Si", "2g", 0, 0, 0.4014]], "relaxed_in": "r²SCAN", "before_relaxation": {"source": "a calculated one from the Alexandria database", "space_group": "P4/mmm", "cell": {"a": 2.963, "c": 14.861}, "sites": [["Ti", "1a", 0, 0, 0], ["Ru", "1d", 0.5, 0.5, 0.5], ["Ru", "2h", 0.5, 0.5, 0.1086], ["Ru", "2h", 0.5, 0.5, 0.3037], ["Si", "2g", 0, 0, 0.2031], ["Si", "2g", 0, 0, 0.4014]]}}, "notes_on_the_results": {"notes": ["No lower state came from starting with parallel or opposed spins.", "Its electrons could fill whole bands, but these overlap the next by at least 1.26 eV."]}, "run_times": {"relaxation_and_ground_state": ["The learned potential PET-MAD, first guess at the structure, which DFT may not use (10 atoms): 14 s on 4 vCPUs (AMD EPYC).", "r²SCAN single point, 9 runs: from 6 s (10 atoms, 288 k-points, light settings) to 24 s (20 atoms, 144 k-points, spin-polarised, light settings) on 4 vCPUs (Intel Xeon), summing to 2.1 min.", "r²SCAN single point (20 atoms, 144 k-points, spin-polarised, light settings): 11 s on 16 vCPUs (Intel Xeon).", "r²SCAN relaxation (10 atoms, 324 k-points, 5 steps): 13 s on 4 vCPUs (Intel Xeon).", "r²SCAN single point with band energies (10 atoms, 507 k-points, bands at 175 k-points): 15 s on 16 vCPUs (Intel Xeon).", "Together these used 17 vCPU-minutes."]}}